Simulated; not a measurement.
{"formula": "Ca3PtAu", "space_group": "P2_1/c", "property": "relaxed structure and formation energy", "method": {"name": "r²SCAN", "program": "our DFT code", "known_error": "On alloys and other crystals with few anions or none in our tests, it missed measured formation enthalpies by 0.05 eV per atom and volumes by 1.5% on average. Its competing phases and elements may have used any of our builds. Put on one zero, their energies agreed within 0.13 meV per atom in nine of ten, but about one magnetic run in fifty ended in another state."}, "notes": ["A learned potential took the relaxation's first steps, and DFT finished it. No distortion of lower symmetry was looked for, except any that an order of spins or orbitals brings, so the crystal may be unstable against one.", "The values with spin–orbit coupling rest on a further run, with no atom moved. All the others leave it out. In our tests on six compounds, our DFT code and VASP differed by 0.01 eV per atom on average in the coupling's effect on the formation energy.", "The hull is built from a list of measured and predicted phases of these elements, in the same method. Most of those were relaxed by a learned potential and then loosely by DFT, which in a few left the potential's cell as it was.", "In our tests the cohesive energies of 22 transition metals missed by 0.4 eV per atom on average, and a compound carries its elements' errors in proportion.", "The states at the Fermi level are averaged over about 0.1 eV.", "A label such as Ca1 counts that element's sites, in the structure's order.", "The formation energy is relative to fcc Ca, fcc Pt and fcc Au.", "Our list of phases has no other structure of this formula, so none was compared."], "structure": {"cell": {"a": 8.876, "b": 7.514, "c": 8.297, "beta": 103.31}, "sites": [["Ca", "4e", 0.0504, -0.0001, 0.2093], ["Ca", "4e", 0.2767, 0.1438, 0.5946], ["Ca", "4e", 0.3538, 0.6902, 0.4765], ["Pt", "4e", 0.0596, 0.6769, 0.0197], ["Au", "4e", 0.4189, 0.0461, 0.2966]], "relaxed_in": "r²SCAN", "before_relaxation": {"source": "a calculated one from the Alexandria database", "space_group": "P2_1/c", "cell": {"a": 8.881, "b": 7.571, "c": 8.325, "beta": 102.44}, "sites": [["Ca", "4e", 0.05, 0.0008, 0.2086], ["Ca", "4e", 0.2743, 0.1414, 0.5902], ["Ca", "4e", 0.3547, 0.689, 0.469], ["Pt", "4e", 0.0623, 0.6786, 0.0199], ["Au", "4e", 0.4203, 0.0493, 0.2887]]}}, "values": {"formation_energy_eV_per_atom": -0.805, "energy_above_hull_meV_per_atom": 36, "cohesive_energy_eV_per_atom": 3.88, "band_gap_eV": 0.0, "states_at_fermi_level_per_eV_per_atom": 0.5, "unenhanced_sommerfeld_coefficient_mJ_per_K2_per_mol_of_atoms": 1.18, "density_g_per_cm3": 6.32, "volume_Å3_per_atom": 26.93, "magnetic_order": "none", "formation_energy_with_spin_orbit_eV_per_atom": -0.785, "band_gap_with_spin_orbit_eV": 0.0, "states_at_fermi_level_with_spin_orbit_per_eV_per_atom": 0.5, "dimensions_of_bonding": 3, "is_polar": false, "nearest_neighbours_Å": {"Pt–Pt": 2.85, "Ca–Pt": 2.88, "Ca–Au": 2.98}, "neighbours": {"Ca1": "4 Pt at 2.88 to 3.10 Å, 1 Au at 3.20 Å and 9 Ca at 3.38 to 3.96 Å", "Ca2": "2 Pt at 2.93 and 3.06 Å, 3 Au (1 at 2.98, 1 at 3.00 and 1 at 3.11 Å) and 5 Ca at 3.53 to 3.80 Å", "Ca3": "1 Pt at 2.89 Å, 4 Au at 3.13 to 3.53 Å and 2 Ca at 3.65 and 3.68 Å", "Pt": "1 Pt at 2.85 Å and 7 Ca at 2.88 to 3.10 Å", "Au": "8 Ca at 2.98 to 3.53 Å and 1 Au at 3.42 Å"}, "lowest_mixture_of_other_formulas": [{"formula": "Ca5Pt2Au", "space_group": "I4/mcm", "share_of_atoms": 0.8, "formation_energy_eV_per_atom": -0.838, "structure_is_from": "Alexandria"}, {"formula": "CaAu", "space_group": "P2_1/m", "share_of_atoms": 0.2, "formation_energy_eV_per_atom": -0.853, "structure_is_by_analogy": true}], "energy_above_that_mixture_meV_per_atom": 36}, "notes_on_the_results": {"notes": ["No lower state came from starting with parallel spins."]}, "run_times": {"relaxation_and_ground_state": ["The learned potential PET-MAD, first guess at the structure, which DFT may not use (20 atoms): 13 s on 4 vCPUs (AMD EPYC).", "Our DFT code, r²SCAN single point, 5 runs (20 atoms): from 13 s (60 k-points, light settings) to 43 s (60 k-points, spin-polarised, light settings) on 16 vCPUs (Intel Xeon), summing to 2.2 min.", "Our DFT code, r²SCAN relaxation (20 atoms, 80 k-points, 6 steps): 33 s on 16 vCPUs (AMD EPYC).", "Our DFT code, r²SCAN single point with band energies (20 atoms, 90 k-points, bands at 160 k-points): 31 s on 16 vCPUs (AMD EPYC).", "Our DFT code, r²SCAN single point with density of states (20 atoms, 36 k-points, 288-point k-mesh for the density of states): 37 s on 16 vCPUs (Intel Xeon).", "Our DFT code, r²SCAN+SOC single point with density of states (20 atoms, 36 k-points, 288-point k-mesh for the density of states): 1.8 min on 16 vCPUs (Intel Xeon).", "Together these used 92 vCPU-minutes."]}}